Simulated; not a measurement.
{"formula": "K2HgO2", "space_group": "I4/mmm", "property": "dielectric response", "method": {"name": "r²SCAN perturbation theory, at 0 K", "program": "dft", "known_error": "In our tests against measurements, in r²SCAN, electronic permittivities of main-group and closed-shell compounds were typically 4% too high (65 crystals), and static ones under 20 were 4% off (85, mostly measured at room temperature)."}, "notes": ["The indices and the reflectance, at normal incidence, hold well below the gap and above the vibrations, and the polarisability is by Clausius and Mossotti's relation. A single permittivity is a mean over directions, and the single index and the reflectance follow from the mean electronic permittivity. The principal indices are listed lowest first, and the birefringence is their spread.", "Tensors have x along a and y in the plane of a and b, and a Born tensor is that of the atom at its site's listed position, with a row for each direction of the field.", "The listed frequencies are harmonic, at Γ and transverse, with each degenerate set given once. Stability away from Γ wasn't calculated.", "The values leave out spin–orbit coupling.", "The remaining notes are on the crystal's structure and ground state.", "The gap in r²SCAN is typically 20 to 30% too narrow, by our tests."], "structure": {"cell": {"a": 3.899, "c": 13.957}, "sites": [["K", "4e", 0, 0, 0.3301], ["Hg", "2a", 0, 0, 0], ["O", "4e", 0, 0, 0.141]], "relaxed_in": "r²SCAN", "starting_structure": "a measured one from the Crystallography Open Database"}, "values": {"static_permittivity": 6.0, "electronic_permittivity": 2.98, "ionic_permittivity": 3.02, "refractive_index": 1.73, "principal_refractive_indices": [1.652, 1.652, 1.863], "birefringence": 0.211, "reflectance_below_the_gap": 0.071, "electronic_polarisability_Å3_per_formula_unit": 10.1, "static_permittivity_tensor": [[5.65, 0, 0], [0, 5.65, 0], [0, 0, 6.7]], "electronic_permittivity_tensor": [[2.73, 0, 0], [0, 2.73, 0], [0, 0, 3.47]], "born_charges_e": [{"site": "K", "mean": 1.2, "tensor": [[1.15, 0, 0], [0, 1.15, 0], [0, 0, 1.29]]}, {"site": "Hg", "mean": 0.79, "tensor": [[0.03, 0, 0], [0, 0.03, 0], [0, 0, 2.31]]}, {"site": "O", "mean": -1.6, "tensor": [[-1.17, 0, 0], [0, -1.17, 0], [0, 0, -2.45]]}], "infrared_active_frequencies_cm-1": [100, 146, 236, 617], "permittivity_that_each_adds": [0.75, 0.77, 1.2, 0.31], "other_optical_frequencies_cm-1": [81, 157, 180, 621], "highest_polar_longitudinal_frequency_cm-1": 696}, "ground_state": {"method": "r²SCAN", "program": "dft", "energy_above_hull_meV_per_atom": 0, "magnetic_order": "none"}, "notes_on_the_results": {"notes": ["Of the 3.02 that the ions add to the mean permittivity, 1.20 comes from the vibration at 236 cm⁻¹ (kinetic energy 88% O), 0.77 from that at 146 cm⁻¹ (75% K and 22% Hg) and 0.75 from that at 100 cm⁻¹ (67% K and 32% Hg). The polar vibrations' mean frequency, weighted by what each adds and taken over inverse squares, is 150 cm⁻¹.", "The lowest optical vibration's kinetic energy is 61% K and 39% O, and the highest one's 100% O.", "The structure's symmetry forbids piezoelectricity."]}, "run_times": {"this_property": ["r²SCAN DFPT Γ-point phonons, permittivity and Born charges with their ground state (5 atoms, 147 k-points, further k-points of its own for the field's response): 21 s on 4 vCPUs (AMD EPYC)."]}}